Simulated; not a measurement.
{"formula": "K2Mn(SeO4)2·2H2O", "space_group": "P-1", "property": "lattice thermal conductivity", "of": {"temperature_K": 300}, "method": {"name": "the phonons' Boltzmann equation with three-phonon, four-phonon and isotope scattering but none by spins, and wave-like tunnelling between branches, on forces from r²SCAN+U", "program": "The DFT code, phono3py 4.13 and FourPhonon 1.3, with our own scripts for the force constants", "known_error": "In our tests near 300 K, some in PBEsol, crystals that were too anharmonic for this method or had imaginary modes came out at 0.3 to 4 times the measured value."}, "notes": ["The forces are those of the antiferromagnetic state that was calculated, at 0 K. Heat that the spins carry is left out, and so is their scattering of phonons. That scattering would lower the lattice's part, above all where the spins are disordered. In our test at 300 K, MnF₂, MnO and MnTe, and NiO and Fe₂O₃ with a U, came out at 0.7 to 1.4 times their measured conductivities, but Cr₂O₃ at 3.4 times.", "An element's sites are numbered in the order in which the structure lists them.", "Wavevectors q are in the reciprocal axes of the conventional cell.", "The remaining notes are on the crystal's structure and ground state.", "In our tests on oxides of divalent Mn or Ni, the gap in r²SCAN with a U was mostly too narrow, by up to 1.8 eV.", "r²SCAN+U can choose the wrong magnetic order, or give one to a crystal that really has none."], "caution": "Some of these results are doubtful; see the notes after them.", "values": {"conductivity_W_per_m_K": null}, "structure": {"cell": {"a": 5.669, "b": 6.516, "c": 7.494, "alpha": 109.82, "beta": 97.27, "gamma": 105.22}, "sites": [["K", "2i", 0.2762, 0.6802, 0.2688], ["Mn", "1a", 0, 0, 0], ["H", "2i", 0.1324, -0.0163, 0.6801], ["H", "2i", 0.1478, 0.1546, 0.3976], ["Se", "2i", 0.3653, 0.6915, 0.7723], ["O", "2i", 0.0331, 1.0085, 0.2988], ["O", "2i", 0.1577, 0.7186, 0.9094], ["O", "2i", 0.269, 0.4273, 0.6091], ["O", "2i", 0.3967, 0.881, 0.6697], ["O", "2i", 0.3627, 0.2635, 0.0847]], "relaxed_in": "r²SCAN+U (U = 1.7 eV on Mn)", "starting_structure": "a measured one from the Crystallography Open Database"}, "ground_state": {"method": "r²SCAN+U", "program": "dft", "energy_above_hull_meV_per_atom": 0, "magnetic_order": "antiferromagnetic"}, "notes_on_the_results": {"notes": ["The conductivity isn't settled, since the calculation gives its phonons a mean width of 18.6% of their frequencies, counting none as over 100%, which is too wide for the method, whose limit is 8%. That width may be the method's error, since the crystal has stiff bonds, with phonons up to 3578 cm⁻¹, and where such bonds swing, as in a molecular ion, this method can overstate four-phonon scattering. Without four-phonon scattering, whose calculated rates are unsure once they are so high, the mean width would be 5.3%. The fitted force constants give no imaginary phonon.", "The solution itself came to 1.03 W/(m K), as a mean over directions. That and the figures below may be far off, and count as no values. In our tests, crystals that were too anharmonic mostly came out at 0.4 to 0.9 times their measured conductivities, but CuI at 4 times. The force constants were fitted to the forces in 70 randomly displaced supercells, with Born charges found by perturbation theory with PBEsol+U, on the crystal as relaxed in that, with a U of 3.9 eV on Mn.", "By direction, the solution came to 1.36 W/(m K) along a, 0.82 along b and 0.71 along c, and its principal values are 0.60, 1.10 and 1.39. The lowest lies 28° from c.", "The heat capacity is 2.16 MJ/(m³ K). In displacements as large as classical thermal motion's, the cubic forces are 18% of the harmonic ones. The strongest bonds set that figure, which says little of a loosely held atom. Over all the modes, most of which carry little heat, the phonons' widths are on average 18.6% of their frequencies, and would be 5.3% without four-phonon scattering. Four-phonon collisions make 49% of the scattering of those that carry the heat.", "Half of the heat is carried by phonons below 41 cm⁻¹, and nine tenths below 191, in a spectrum that reaches 3578 and whose widest gap runs from 1659 to 3409. Half is carried by free paths of over 3.8 nm, in modes that hold 0.58% of the heat capacity. Half is carried by phonons that are faster than 2.0 km/s, and half by those that live longer than 1.5 ps. These medians follow whichever modes still carry the heat, so more scattering can raise them. Those figures are of the mean over directions. In the worst one, half of the heat is carried by modes that hold 0.47% of the heat capacity, and the carriers' velocities have a median component that way of 1.1 km/s, and their lifetimes a median of 1.3 ps. In the best, those are 0.40%, 1.6 km/s and 1.3 ps.", "By frequency, in steps of 50 cm⁻¹ from zero, the shares of the heat are 61, 17, 8, 5, 2, 0 and 2%, with 5% above 350. By branch, counted from the lowest at each wavevector, the first 6 carry 23, 27, 16, 4, 4 and 2%, and the other 51 together 25%.", "These are the 8 modes with the largest shares of the heat on this mesh of 343 wavevectors, each with its number of equivalent wavevectors, its frequency, speed and lifetime, and their joint share: branch 2 at q = (0, 0, 1/7), ×2, 16 cm⁻¹, 2.5 km/s, 18 ps, 5.5%; branch 3 at q = (1/7, 0, 0), ×2, 44 cm⁻¹, 4.5 km/s, 3.3 ps, 4.3%; branch 2 at q = (0, 1/7, 0), ×2, 23 cm⁻¹, 3.0 km/s, 5.9 ps, 2.8%; branch 1 at q = (1/7, 0, 0), ×2, 17 cm⁻¹, 1.9 km/s, 12 ps, 2.7%; branch 1 at q = (0, 0, 1/7), ×2, 13 cm⁻¹, 2.0 km/s, 14 ps, 2.5%; branch 1 at q = (0, 1/7, −1/7), ×2, 18 cm⁻¹, 2.5 km/s, 6.9 ps, 2.4%; branch 2 at q = (1/7, 0, 0), ×2, 26 cm⁻¹, 2.9 km/s, 4.3 ps, 2.3%; branch 3 at q = (0, 0, 1/7), ×2, 28 cm⁻¹, 3.9 km/s, 3.2 ps, 2.3%. The modes nearest Γ also stand for the longer waves that the mesh misses, so their shares, and those of the lowest frequencies, depend on the mesh. The four-phonon rates are sampled at random, so the lifetime and share of a mode that is scattered mostly that way can be far off.", "It would be 43% higher without four-phonon scattering, the same with one isotope of each element, and the same by relaxation times, which treat every collision as resisting the flow. Tunnelling between modes gives 70% of it, or 0.72 W/(m K), which is left out of the shares of the heat above. Our own correction for the longest sound waves, which phono3py's mesh samples poorly, gives 5% of the conductivity. In grains of 100 nm, whose walls scatter every phonon, it is 1.00 W/(m K), or 97% as much. That includes 0.72 W/(m K) of tunnelling, which was calculated again with the walls' scattering added to the modes' widths. Of the heat in those grains, tunnelling aside, half is carried below 44 cm⁻¹ and nine tenths below 203, and the lowest three branches carry 62%. With tunnelling, the conductivity within such a grain is 1.33 W/(m K) along a, 0.80 along b and 0.69 along c. Tunnelling isn't calculated again for the mean values without four-phonon scattering and with one isotope of each element, but is held at 0.72 W/(m K).", "By the fitted force constants, the lowest optical mode at Γ is 49 cm⁻¹, with 53% of its kinetic energy on K and 39% on O (13% on O5 and 10% on O2); and the lowest mode of the waves that double the cell, at q = (1/2, 1/2, 0), is 32 cm⁻¹, with 45% of its kinetic energy on O (24% on O3), 31% on K and 17% on Se. Under 40 cm⁻¹ the fit can be off by tens of cm⁻¹, and can hide a weak instability. A mode can be low because its atoms are heavy, so these shares needn't show which atom is held most loosely.", "At 300 K its phonons are strongly damped. Heat then also shifts their frequencies, which is left out, and can change the value by a third or more. The widths and the four-phonon share may be too high, and the conductivity too low, since the crystal has stiff bonds, with phonons up to 3578 cm⁻¹, and where such bonds swing, as in a molecular ion, this method can overstate four-phonon scattering. Hydrogen's zero-point motion is large, and its effect on the force constants is left out. In our test, r²SCAN gave LiH 1.5 times its measured conductivity, and NaH 3 times a pressed pellet's.", "A separate calculation of its harmonic spectrum, by frozen waves, found no imaginary mode at its own wavevectors."]}, "run_times": {"this_property": ["Drawing of randomly displaced supercells: 5 s on 4 vCPUs (AMD EPYC).", "r²SCAN+U single point, 74 runs (spin-polarised): from 15 s (114 atoms, 2 k-points) to 1.7 min (190 atoms, 6 k-points) on 16 vCPUs (AMD EPYC), summing to 49 min.", "PBEsol+U single point, 2 runs (38 atoms, spin-polarised): 10 s (24 k-points) and 27 s (96 k-points) on 16 vCPUs (AMD EPYC).", "PBEsol+U relaxation (38 atoms, 24 k-points, spin-polarised, 9 steps): 28 s on 16 vCPUs (AMD EPYC).", "PBEsol+U single point with band energies, 2 runs (38 atoms, 96 k-points, spin-polarised): 33 s (bands at 22 k-points) and 60 s (bands at 91 k-points) on 16 vCPUs (AMD EPYC).", "PBEsol+U DFPT permittivity and Born charges with their ground state (38 atoms, 36 k-points, further k-points of its own for the field's response, spin-polarised): 88 s on 16 vCPUs (AMD EPYC).", "phono3py and FourPhonon, phonon Boltzmann transport with three-phonon scattering and randomly sampled four-phonon processes, after a fit of force constants to given forces (19 atoms, 343 three-phonon q-points): 14 min on 16 vCPUs (AMD EPYC).", "Together these used 18 vCPU-hours."]}}